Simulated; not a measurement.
{"formula": "ScFeNiSi2", "space_group": "I-4m2", "property": "Bader charges", "method": {"name": "r²SCAN, with Bader's analysis of the density", "program": "our DFT code", "known_error": "In our tests on over 100 crystals, our DFT code's and VASP's mean charges of an element differed by 0.01 e in the median, and by about 0.3 e at most, in perchlorates, where our DFT code's match a calculation with all the electrons."}, "notes": ["A Bader charge is not an oxidation state: in a salt it's usually smaller, and in an alloy it also counts how the atoms share the space.", "Our own script averages the atoms' charges, and gives any maximum of the density on a bond between two like atoms of a non-metal or metalloid to those atoms.", "Electrons between the atoms, as in an electride, count as an atom's unless the density has a maximum there.", "The remaining notes are on the crystal's structure and ground state.", "r²SCAN puts the magnetic metals Cr, Fe and Co too low in energy beside many of their compounds, so one that has been made can seem unstable, most of all where that element is among its competing phases.", "r²SCAN can give a metal moments that are too large, or that the real one lacks, and can choose the wrong order."], "caution": "The crystal's structure or ground state is in some doubt; see the notes after the results.", "values": {"mean_charges_e": {"Sc": 1.64, "Fe": -0.4, "Ni": -0.7, "Si": -0.27}, "mean_basin_volumes_Å3": {"Sc": 11.0, "Fe": 13.5, "Ni": 13.9, "Si": 15.6}}, "structure": {"cell": {"a": 3.836, "c": 9.466}, "sites": [["Sc", "2a", 0, 0, 0], ["Fe", "2c", 0, 0.5, 0.25], ["Ni", "2d", 0, 0.5, 0.75], ["Si", "4e", 0, 0, 0.3752]], "relaxed_in": "r²SCAN", "starting_structure": "a calculated one from the Alexandria database"}, "ground_state": {"method": "r²SCAN", "program": "our DFT code", "energy_above_hull_meV_per_atom": 43, "magnetic_order": "antiferromagnetic"}, "notes_on_the_results": {"notes": ["The remaining notes are on the crystal's structure and ground state.", "In its magnetic order, a distortion strains the crystal by up to 0.2%, which is averaged out in the structure that is given."]}, "run_times": {"this_property": ["Our DFT code, r²SCAN single point with Bader charges (10 atoms, 672 k-points, spin-polarised): 58 s on 16 vCPUs (AMD EPYC)."]}}